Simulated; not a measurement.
{"formula": "Hf2N", "space_group": "Pnnm", "property": "Bader charges", "method": {"name": "r²SCAN, with Bader's analysis of the density", "program": "our DFT code", "known_error": "In our tests on over 100 crystals, our DFT code's and VASP's mean charges of an element differed by 0.01 e in the median, and by about 0.3 e at most, in perchlorates, where our DFT code's match a calculation with all the electrons."}, "notes": ["A Bader charge is not an oxidation state: in a salt it's usually smaller, and in an alloy it also counts how the atoms share the space.", "Our own script averages the atoms' charges, and gives any maximum of the density on a bond between two like atoms of a non-metal or metalloid to those atoms.", "Electrons between the atoms, as in an electride, count as an atom's unless the density has a maximum there.", "The values leave out spin–orbit coupling."], "structure": {"cell": {"a": 5.185, "b": 5.489, "c": 3.229}, "sites": [["Hf", "4g", 0.2689, 0.3227, 0], ["N", "2a", 0, 0, 0]], "relaxed_in": "r²SCAN", "starting_structure": "a calculated one from the Open Quantum Materials Database"}, "values": {"mean_charges_e": {"Hf": 1.0, "N": -2.0}, "mean_basin_volumes_Å3": {"Hf": 17.1, "N": 11.7}}, "ground_state": {"method": "r²SCAN", "program": "our DFT code", "energy_above_hull_meV_per_atom": 5, "magnetic_order": "none"}, "run_times": {"this_property": ["Our DFT code, r²SCAN single point with Bader charges (6 atoms, 924 k-points): 25 s on 4 vCPUs (AMD EPYC)."]}}